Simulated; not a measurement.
{"formula": "BaZrV2O8", "space_group": "P-3m1", "property": "large polarons", "method": {"name": "r²SCAN, by Fröhlich's model and Feynman's solution of it, from the band masses, the Born charges and the vibrations at Γ", "program": "dft", "known_error": "In our tests on six simple semiconductors and halides, the electrons' coupling lay within 20% of the value that follows from measurements in five (listed by Devreese, arXiv:cond-mat/0004497) and was half of it in CuCl (whose measured phonon we took from memory), and holes, edges of d or f bands and compounds of Pb, Bi or Po weren't tested."}, "notes": ["Masses are in electron masses, at the polar phonons' energy from each band edge, and α is the Fröhlich coupling. The model leaves out short-range forces, which can trap a carrier whatever its α.", "The remaining notes are on the crystal's structure and ground state.", "In our tests on thirteen oxides of pentavalent V, the gap in r²SCAN was from 13% narrower than the measured one to 30% wider, and more often wider."], "caution": "Some of these results are doubtful; see the notes after them.", "values": {"electron_frohlich_coupling": null, "electron_polaron_binding_meV": null, "electron_polaron_mass_m_e": null, "hole_frohlich_coupling": null, "hole_polaron_binding_meV": null, "hole_polaron_mass_m_e": null, "mean_longitudinal_polar_phonon_meV": null}, "structure": {"cell": {"a": 5.627, "c": 7.311}, "sites": [["Ba", "1a", 0, 0, 0], ["Zr", "1b", 0, 0, 0.5], ["V", "2d", "1/3", "2/3", 0.2462], ["O", "2d", "1/3", "2/3", 0.0217], ["O", "6i", 0.1648, 0.8352, 0.3196]], "relaxed_in": "r²SCAN", "starting_structure": "a calculated one, made by putting other elements into a structure from the Materials Project or the Crystallography Open Database and relaxing it with the learned potential PET-OMat"}, "ground_state": {"method": "r²SCAN", "program": "dft", "energy_above_hull_meV_per_atom": 0, "magnetic_order": "none"}, "notes_on_the_results": {"notes": ["A polar vibration is so soft that the coupling depends on small errors in the forces. The lowest polar one lies at 20 cm⁻¹, and its kinetic energy is 59% Ba, 24% O and 12% Zr. Adding (2.5 meV)² to the square of each vibration's energy changes the coupling by more than our limit of 8%.", "ε∞ is 3.69 and ε₀ is too large to be sure of, and 1/ε∞ − 1/ε₀, as a mean over directions, is 0.220. The longitudinal polar modes that screen most lie between 4 and 121 meV. One mean stands for them only roughly. Of all this, only ε∞ counts as a value.", "Electrons, at Γ: the conductivity mass is 1.2, and α uses ⟨√m⟩² = 1.3, over 2 bands. Summed over the polar modes, α is 5.46, and with a mean phonon of 40 meV the length √(ħ/2mω) is 8.6 Å. The polaron is bound by 239 meV, and its mass is 8.4. With the band's anisotropy, the coupling is taken to add to the polaron's mass as α = 5.99 would in a round band. The bands' mixing, which is left out, would make the polaron heavier. By direction and band, the masses run from about 0.72 to 2.8 or more, so one mass stands for them only roughly. The polaron's mass is unsure, since at so strong a coupling it rises steeply with any error in α, and the carrier may trap itself. None of these numbers for the electrons counts as a value, since they rest on that soft vibration.", "Holes, at Γ: the conductivity mass is 2.2, and α uses ⟨√m⟩² = 2.8. Summed over the polar modes, α is 7.86, and with a mean phonon of 41 meV the length √(ħ/2mω) is 5.8 Å. The polaron is bound by 384 meV, and its mass is 370. With the band's anisotropy, the coupling is taken to add to the polaron's mass as α = 10.81 would in a round band. By direction and band, the masses run from about 1.4 to 16 or more, so one mass stands for them only roughly. The polaron's binding and mass are unsure, since so strongly coupled a carrier may well trap itself and hop, which a large polaron's model doesn't describe. Another valley at M, 0.14 eV further from the gap, is left out. None of these numbers for the holes counts as a value, since they rest on that soft vibration."]}, "run_times": {"this_property": ["r²SCAN DFPT Γ-point phonons, permittivity and Born charges with their ground state (12 atoms, 4×4×4 k-mesh, further k-points of its own for the field's response): 37 s on 16 vCPUs (Intel Xeon).", "r²SCAN single point with band energies, 4 runs (12 atoms, 4×4×4 k-mesh): from 7 s (bands at 6 k-points) to 18 s (bands at 56 k-points) on 4 vCPUs (Intel Xeon), summing to 46 s.", "Together these used 13 vCPU-minutes."]}}